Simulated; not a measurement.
{"formula": "Ni2AsTe", "space_group": "P-6m2", "property": "orbital make-up of the electronic states", "method": {"name": "r²SCAN, with Löwdin's projections of the states", "program": "our DFT code", "known_error": "In our tests on 61 crystals, our DFT code and VASP agreed within 0.05 eV on a centre and 1 point on a share nine times in ten, but another choice of orbitals often changes a share by 10 to 60% of itself, and typically moves a centre by 0.1 eV, or by 0.3 for an early metal's d and 0.7 for a metal's p."}, "notes": ["Our DFT code projects the states on free atoms' orbitals, made orthogonal by Löwdin's method, and our own script averages over energy, so counts and shares are approximate.", "A shell's centre is the mean energy of the middle 80% of its filled states, over all its element's atoms, and its marks are the means around their 10% and 90% points. Its count includes its share of the bonds, so a formally empty shell has one too.", "Energies are from the Fermi level, and states are counted down to −12 eV, or −17 for As 4s, As 4p, Te 5s and Te 5p. A shell may have gaps between its marks, so its centre is a mean and needn't be a level. Weight in a distant band can pull a mark far out, and the centre too.", "Densities of states are of both spins, and are converged to about 5%, except beside narrow peaks and in dips. Those at the Fermi level are averaged over about 0.1 eV, so beside a steep edge they take in its tail.", "The rest of the states lies in shells that aren't named, such as most elements' outer s, or in no orbital, as between the atoms. Most metals' empty p shells aren't projected on, so their neighbours' counts and shares take in part of that weight.", "These states are calculated without spin–orbit coupling, which would split Te 5p."], "structure": {"cell": {"a": 3.803, "c": 5.169}, "sites": [["Ni", "2g", 0, 0, 0.2353], ["As", "1c", "1/3", "2/3", 0], ["Te", "1f", "2/3", "1/3", 0.5]], "relaxed_in": "r²SCAN", "starting_structure": "a calculated one from the Alexandria database"}, "values": {"filled_shells": {"Ni 3d": {"electrons_per_atom": 8.9, "centre_eV": -2.18, "lower_mark_eV": -4.0, "upper_mark_eV": -0.9}, "As 4s": {"electrons_per_atom": 1.8, "centre_eV": -11.42, "lower_mark_eV": -13.0, "upper_mark_eV": -5.9}, "As 4p": {"electrons_per_atom": 3.6, "centre_eV": -4.12, "lower_mark_eV": -6.7, "upper_mark_eV": -1.2}, "Te 5s": {"electrons_per_atom": 1.8, "centre_eV": -12.52, "lower_mark_eV": -13.9, "upper_mark_eV": -7.1}, "Te 5p": {"electrons_per_atom": 4.2, "centre_eV": -4.67, "lower_mark_eV": -7.1, "upper_mark_eV": -1.4}}, "states_at_the_fermi_level_per_eV_per_atom": 0.61, "mean_states_per_eV_per_atom_in_ranges_from_the_fermi_level": {"−1.5 to 0 eV": 0.95, "−0.3 to 0 eV": 0.7, "0 to 0.3 eV": 0.47, "0 to 1.5 eV": 0.48}, "shares_at_the_fermi_level_percent": {"Ni 3d": 55, "Te 5p": 18, "As 4p": 16, "As 4s": 4, "Te 5s": 3, "the rest": 5}, "states_at_the_fermi_level_per_eV_per_atom_of_its_element": {"Ni 3d": 0.68, "As 4s": 0.095, "As 4p": 0.39, "Te 5s": 0.062, "Te 5p": 0.43}}, "ground_state": {"method": "r²SCAN", "program": "our DFT code", "energy_above_hull_meV_per_atom": 87, "magnetic_order": "none"}, "notes_on_the_results": {"notes": ["Within 1.5 eV of the Fermi level the density of states, per eV and atom and averaged over about 0.1 eV, is highest (1.95) at the lower end of that range. Within 1.5 eV of the Fermi level it is lowest (0.34) at +0.35 eV."]}, "run_times": {"this_property": ["Our DFT code, r²SCAN single point with density of states (4 atoms, 847 k-points, 5,200-point k-mesh for the density of states): 29 s on 4 vCPUs (AMD EPYC)."]}}